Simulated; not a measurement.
{"formula": "FeNi2Al4", "space_group": "R-3m", "property": "plasma frequency and Fermi velocity", "method": {"name": "r²SCAN", "program": "The DFT code and BoltzTraP2 26.3.1", "known_error": "In our tests on 28 metals, its plasma frequencies missed the measured ones by 13% in the median and were mostly too high, most of all in the magnets Fe and FeSn, at 1.7 and 2.6 times the measured."}, "notes": ["BoltzTraP2 interpolated the bands from 330 irreducible k-points. The sums over the Fermi surface are at 300 K, without spin–orbit coupling, averaged over magnetic domains. The plasma frequency is Drude's, unscreened. All electrons are taken to have one mean free path λ, which isn't calculated. Correlations that make electrons heavier are left out.", "These are the figures of the magnetic order that is given, and can change much with that order.", "The remaining notes are on the crystal's structure and ground state.", "r²SCAN puts the magnetic metals Cr, Fe and Co too low in energy beside many of their compounds, so one that has been made can seem unstable, most of all where that element is among its competing phases.", "A non-collinear magnetic order, of which none was calculated, may be lower.", "r²SCAN can give a metal moments that are too large, or that the real one lacks, and can choose the wrong order."], "caution": "The crystal's structure or ground state is in some doubt; see the notes after the results.", "structure": {"cell": {"a": 4.038, "c": 19.517}, "sites": [["Fe", "3a", 0, 0, 0], ["Ni", "6c", 0, 0, 0.2537], ["Al", "6c", 0, 0, 0.129], ["Al", "6c", 0, 0, 0.3803]], "relaxed_in": "r²SCAN", "starting_structure": "a calculated one from the Alexandria database"}, "values": {"plasma_frequency_eV": 3.14, "rms_fermi_velocity_1e5_m_per_s": 4.52, "resistivity_times_mean_free_path_1e-16_ohm_m2": 23.2, "lowest_plasma_frequency_eV": 2.32, "highest_plasma_frequency_eV": 3.48, "resistivity_times_mean_free_path_along_best_axis_1e-16_ohm_m2": 19.2, "resistivity_times_mean_free_path_along_worst_axis_1e-16_ohm_m2": 40.5}, "ground_state": {"method": "r²SCAN", "program": "dft", "energy_above_hull_meV_per_atom": 19, "magnetic_order": "antiferromagnetic"}, "notes_on_the_results": {"notes": ["The plasma frequency is 3.48 eV in the ab plane and 2.32 along c, with a root mean square of 3.14. On their own k-mesh, these sums have 0.24 states per eV and atom at the Fermi level.", "The resistivity times λ is 19.2 × 10⁻¹⁶ Ω m² in the ab plane and 40.5 along c, with a harmonic mean of 23.2.", "The remaining notes are on the crystal's structure and ground state.", "In its magnetic order, a distortion strains the crystal by up to 1.7% and shifts atoms by up to 0.06 Å, which is averaged out in the structure that is given."]}, "run_times": {"this_property": ["r²SCAN single point with band energies, 3 runs (14 atoms, 490 k-points, spin-polarised): from 25 s (bands at 113 k-points) to 38 s (bands at 330 k-points) on 16 vCPUs (AMD EPYC), summing to 95 s.", "BoltzTraP2, band interpolation and Boltzmann transport, 2 runs (14 atoms): 5 s (12 bands, 113 irreducible k-points) and 5 s (14 bands, 330 irreducible k-points) on 4 vCPUs (AMD EPYC).", "Together these used 26 vCPU-minutes."]}}